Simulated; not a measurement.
{"formula": "LaY3In4", "space_group": "Pmma", "property": "orbital make-up of the electronic states", "method": {"name": "r²SCAN, with Löwdin's projections of the states", "program": "our DFT code", "known_error": "In our tests on 61 crystals, our DFT code and VASP agreed within 0.05 eV on a centre and 1 point on a share nine times in ten, but another choice of orbitals often changes a share by 10 to 60% of itself, and typically moves a centre by 0.1 eV, or by 0.3 for an early metal's d and 0.7 for a metal's p."}, "notes": ["Our DFT code projects the states on free atoms' orbitals, made orthogonal by Löwdin's method, and our own script averages over energy, so counts and shares are approximate.", "A shell's centre is the mean energy of the middle 80% of its filled states, over all its element's atoms, and its marks are the means around their 10% and 90% points. Its count includes its share of the bonds, so a formally empty shell has one too.", "Energies are from the Fermi level, and states are counted down to −12 eV, or −17 for La 5d, Y 4d, In 5s and In 5p. A shell may have gaps between its marks, so its centre is a mean and needn't be a level. Weight in a distant band can pull a mark far out, and the centre too.", "Densities of states are of both spins, and are converged to about 5%, except beside narrow peaks and in dips. Those at the Fermi level are averaged over about 0.1 eV, so beside a steep edge they take in its tail.", "The rest of the states lies in shells that aren't named, such as most elements' outer s, or in no orbital, as between the atoms. Most metals' empty p shells aren't projected on, so their neighbours' counts and shares take in part of that weight.", "The d shells of La and Y are wide enough to take in part of the neighbours' states, so their weight in the filled states and at the Fermi level can be too high.", "The f shell of La is empty in the free atom, so its count is mixed in from other states, and its weight in the filled states and at the Fermi level depends much on the projection.", "These states are calculated without spin–orbit coupling, which would split In 5p."], "caution": "The crystal's structure or ground state is in some doubt; see the notes after the results.", "values": {"filled_shells": {"La 5d": {"electrons_per_atom": 2.4, "centre_eV": -1.9, "lower_mark_eV": -5.5, "upper_mark_eV": -0.3}, "La 4f": {"electrons_per_atom": 0.1, "centre_eV": -1.15, "lower_mark_eV": -3.3, "upper_mark_eV": -0.2}, "Y 4d": {"electrons_per_atom": 2.0, "centre_eV": -1.88, "lower_mark_eV": -5.5, "upper_mark_eV": -0.3}, "In 5s": {"electrons_per_atom": 1.2, "centre_eV": -5.71, "lower_mark_eV": -7.2, "upper_mark_eV": -3.1}, "In 5p": {"electrons_per_atom": 2.2, "centre_eV": -2.04, "lower_mark_eV": -5.1, "upper_mark_eV": -0.6}}, "states_at_the_fermi_level_per_eV_per_atom": 0.49, "mean_states_per_eV_per_atom_in_ranges_from_the_fermi_level": {"−1.5 to 0 eV": 0.63, "−0.3 to 0 eV": 0.55, "0 to 0.3 eV": 0.54, "0 to 1.5 eV": 0.9}, "shares_at_the_fermi_level_percent": {"Y 4d": 50, "In 5p": 19, "La 5d": 19, "In 5s": 5, "La 4f": 2, "the rest": 5}, "states_at_the_fermi_level_per_eV_per_atom_of_its_element": {"La 5d": 0.73, "La 4f": 0.08, "Y 4d": 0.66, "In 5s": 0.046, "In 5p": 0.19}}, "structure": {"cell": {"a": 10.853, "b": 7.249, "c": 5.586}, "sites": [["La", "2a", 0, 0, 0], ["Y", "2b", 0, 0.5, 0], ["Y", "2e", 0.25, 0, 0.4234], ["Y", "2f", 0.25, 0.5, 0.4096], ["In", "4h", 0, 0.264, 0.5], ["In", "4k", 0.25, 0.2635, 0.9025]], "relaxed_in": "r²SCAN", "starting_structure": "a calculated one from the Alexandria database"}, "ground_state": {"method": "r²SCAN", "program": "our DFT code", "energy_above_hull_meV_per_atom": 30, "magnetic_order": "ferromagnetic", "kind_of_order_is_decided_in_this_method": false}, "notes_on_the_results": {"notes": ["Within 1.5 eV of the Fermi level the density of states, per eV and atom and averaged over about 0.1 eV, is highest (1.25) at the upper end of that range. Within 1.5 eV of the Fermi level it is lowest (0.49) at the Fermi level.", "The remaining notes are on the crystal's structure and ground state.", "The magnetic order is undecided, since the lowest states are too close to rank with confidence. DFT often gives a metal weak moments that the real one lacks, so this one's may not be real."]}, "run_times": {"this_property": ["Our DFT code, r²SCAN single point with density of states (16 atoms, 140 k-points, 648-point k-mesh for the density of states, spin-polarised): 2.8 min on 16 vCPUs (AMD EPYC)."]}}